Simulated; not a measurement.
{"formula": "Pb2Sb2O7", "space_group": "Ima2", "property": "Mössbauer parameters", "of": {"nucleus": "121Sb"}, "method": {"name": "r²SCAN", "program": "dft", "known_error": "In our tests its isomer shifts missed 16 measured ones by 0.5 mm/s on average, and its quadrupole couplings missed 83 measured ones of various elements, three of them Sb's, by 10% in the median."}, "notes": ["The parameters are for atoms at rest. Velocities are for the γ ray of 37.13 keV. The coupling is eQVzz, for the ground level's tabulated quadrupole moment Q of −543 mb (Stone, IAEA, INDC(NDS)-0833, 2021). A site's number counts its element's sites in the structure's order.", "The isomer shift is against InSb, from the density at the nucleus by a straight line that is fitted to the measured shifts of 16 sites. In our tests that line put InSb itself at +0.47 mm/s, and not at zero. How well it ranks similar crystals hasn't been tested.", "Spin–orbit coupling is left out, which can move the gradients at and beside Pb and Sb. In our tests it moved some heavy elements' by next to nothing, and Bi's in Bi₂Se₃ by over half.", "The remaining notes are on the crystal's structure and ground state.", "The gap in r²SCAN is typically 20 to 30% too narrow, by our tests."], "values": {"sites": {"Sb1": {"isomer_shift_mm_per_s": 7.68, "quadrupole_coupling_mm_per_s": 8.7, "Vzz_1e21_V_per_m2": -19.9, "asymmetry": 0.04, "Vzz_axis": "towards a neighbouring O"}, "Sb2": {"isomer_shift_mm_per_s": 8.21, "quadrupole_coupling_mm_per_s": -1.68, "Vzz_1e21_V_per_m2": 3.84, "asymmetry": 0.12, "Vzz_axis": "at 76° to its shortest bond (to O)"}}, "mean_isomer_shift_mm_per_s": 7.94}, "structure": {"cell": {"a": 10.47, "b": 7.903, "c": 7.505}, "sites": [["Pb", "4a", 0, 0, 0], ["Pb", "4b", 0.25, 0.2072, 0.2797], ["Sb", "4a", 0, 0, 0.5134], ["Sb", "4b", 0.25, 0.7477, 0.2613], ["O", "4b", 0.25, 0.6587, 0.5122], ["O", "8c", 0.0891, 0.2136, 0.5063], ["O", "8c", 0.1159, 0.577, 0.2132], ["O", "8c", 0.1215, 0.572, 0.8142]], "relaxed_in": "r²SCAN", "starting_structure": "a calculated one from the Materials Project"}, "ground_state": {"method": "r²SCAN", "program": "dft", "energy_above_hull_meV_per_atom": 4, "magnetic_order": "none"}, "notes_on_the_results": {"notes": ["By Löwdin's projections, Sb1's valence shell holds 1.01 s and 1.76 p electrons, of which the p orbital along the axis of Vzz holds 0.60 electrons, and the two across it 0.58 each on average; Sb2's valence shell holds 0.99 s and 1.76 p electrons, of which the p orbital along the axis of Vzz holds 0.57 electrons, and the two across it 0.59 each on average. These counts move charge from anions to cations, so they compare only between sites with like neighbours, and to about 0.03 electron. In our tests an imbalance of under 0.2 electron followed the gradient poorly. In a few test crystals an s electron was worth about −19 mm/s of shift, and a p electron +1."]}, "run_times": {"this_property": ["r²SCAN single point with electric field gradients (22 atoms, 5×5×5 k-mesh): 35 s on 4 vCPUs (AMD EPYC).", "r²SCAN single point (22 atoms, 5×5×5 k-mesh): 48 s on 4 vCPUs (AMD EPYC).", "Together these used 5.5 vCPU-minutes."]}}